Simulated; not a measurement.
{"formula": "Y2Pd4AlSn", "space_group": "P-3m1", "property": "Mössbauer parameters", "of": {"nucleus": "119Sn"}, "method": {"name": "r²SCAN", "program": "dft", "known_error": "In our tests its isomer shifts missed 27 measured ones by 0.12 mm/s on average, and its splittings were typically a quarter off, and too large for tin(II)."}, "notes": ["The parameters are for atoms at rest. Velocities are for the γ ray of 23.87 keV. The splitting has the sign of eQVzz, for the excited level's tabulated quadrupole moment Q of −132 mb (Stone, IAEA, INDC(NDS)-0833, 2021).", "The isomer shift is against CaSnO₃ or SnO₂, from the density at the nucleus by a straight line that is fitted to the measured shifts of 27 sites. How well it ranks similar crystals hasn't been tested.", "Spin–orbit coupling is left out, which can move the gradients at and beside Sn. In our tests it moved some heavy elements' by next to nothing, and Bi's in Bi₂Se₃ by over half."], "structure": {"cell": {"a": 4.456, "c": 9.069}, "sites": [["Y", "2d", "1/3", "2/3", 0.2467], ["Pd", "2d", "1/3", "2/3", 0.5894], ["Pd", "2d", "1/3", "2/3", 0.9247], ["Al", "1a", 0, 0, 0], ["Sn", "1b", 0, 0, 0.5]], "relaxed_in": "r²SCAN", "starting_structure": "a calculated one from the Open Quantum Materials Database"}, "values": {"sites": {"Sn": {"isomer_shift_mm_per_s": 1.61, "quadrupole_splitting_mm_per_s": -1.16, "Vzz_1e21_V_per_m2": 14.0, "asymmetry": 0, "Vzz_axis": "along c"}}}, "ground_state": {"method": "r²SCAN", "program": "dft", "energy_above_hull_meV_per_atom": 43, "magnetic_order": "none"}, "notes_on_the_results": {"notes": ["By Löwdin's projections, Sn's valence shell holds 1.35 s and 3.00 p electrons, of which the p orbital along the axis of Vzz holds 0.95 electrons, and the two across it 1.03 each on average. These counts move charge from anions to cations, so they compare only between sites with like neighbours, and to about 0.03 electron. In our tests an imbalance of under 0.2 electron followed the gradient poorly. In a few test crystals an s electron was worth about +3.6 mm/s of shift, and a p electron −0.4."]}, "run_times": {"this_property": ["r²SCAN single point with electric field gradients, 2 runs (8 atoms): 12 s (1,372 k-points) and 16 s (2,916 k-points) on 16 vCPUs (AMD EPYC).", "r²SCAN single point (8 atoms, 726 k-points): 28 s on 4 vCPUs (AMD EPYC).", "Together these used 9.3 vCPU-minutes."]}}